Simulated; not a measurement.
{"formula": "CuI", "space_group": "F-43m", "property": "the optical frequencies, with the atoms that move in each", "method": {"name": "lattice dynamics at Γ, starting from the crystal as relaxed in r²SCAN", "program": "our DFT code", "run_in": "r²SCAN", "as_run": ["Our DFT code calculated the vibrations at Γ by perturbation theory in r²SCAN, for the relaxed crystal."], "in_general": "The harmonic frequencies at the zone centre of the primitive cell are calculated in the ground state's own method and magnetic order, for a metal or an insulator. They leave out the longitudinal shift, anharmonicity and the rest of the zone, so they can't show that a crystal is stable. Against 15 or more crystals' measurements, r²SCAN's and HSE06's highest frequency was typically 2 or 3% off, more if soft. Our DFT code gives the force constants, or VASP the forces on displaced atoms, from which our own scripts take them. The scripts impose the crystal's symmetry and the acoustic sum rule, and find the modes."}, "notes": ["Our DFT code calculated the vibrations at Γ by perturbation theory in r²SCAN, for the relaxed crystal."], "values": {"lowest_optical_vibration_at_Γ_in_cm⁻¹": 130, "highest_vibration_at_Γ_without_the_longitudinal_shift_in_cm⁻¹": 130}, "structure": {"cell": {"a": 6.023}, "sites": [["Cu", "4a", 0, 0, 0], ["I", "4c", 0.25, 0.25, 0.25]], "relaxed_in": "r²SCAN", "starting_structure": "a measured one from the Crystallography Open Database"}, "notes_on_the_results": {"notes": ["Optical vibrations at Γ in cm⁻¹: 130 (×3). Its kinetic energy is 67% Cu and 33% I. In a polar crystal these are the transverse frequencies.", "Each element's frequency in cm⁻¹, if one of its atoms moved in every primitive cell, all in step, with the other atoms held, as a root mean square over sites and directions: Cu 106 and I 75. The root mean square of all the frequencies at Γ, with the three acoustic ones as zero, is 92 cm⁻¹."]}, "run_times": {"this_calculation": ["Our DFT code, r²SCAN DFPT Γ-point phonons with their ground state (2 atoms, 7×7×7 k-mesh): 14 s on 4 vCPUs (Intel Xeon)."]}}